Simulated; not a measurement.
{"material": "amorphous Si₇₃Ba₂₁Y₆ oxynitride with 60% N", "family": "silicate glasses and oxynitrides", "design": {"base": "Si", "second": "Ba", "second_percent": 21, "third": "Y", "third_percent": 6, "fourth": null, "fourth_percent": 0, "nitrogen": 60}, "nominal_atomic_percent": {"Ba": 8.92, "N": 34.51, "O": 23.01, "Si": 31.01, "Y": 2.55}, "method": "One cell of this glass, which learned potentials quenched from the melt and DFT then relaxed. One cell's values scatter about the glass's. Springs kept the hot anions from pairing. So fast a quench leaves more disorder than a real glass has, and the composition may really crystallise or unmix. VASP then calculated the cells in r²SCAN+rVV10 at one k-point, without spin. A learned potential proposes how the ions follow a strain or a field, and directions in which it slides are pinned. That can leave one cell's modulus a fifth too high. The moduli are Voigt's averages, an upper bound. Neighbours are counted within 1.32 times the cation's usual distance to its three nearest anions, and their means are over the cations. The mean bond length averages each kind of bond's median. The formation energy is from the elements' crystals and molecules, with no correction. The electrons' responses are plain r²SCAN's. The spectrum is of independent electrons on a finer mesh, with the empty bands raised by HSE06's shift. Tauc's line is fitted where α is 30,000 to 200,000 per cm, and no gap is given where it ends well below the cells' lowest transitions. The index is at 633 nm, from ε∞ in a finite field, with that spectrum's dispersion.", "check_against_measurements": {"summary": "Against measurements on dense films and bulk glasses of oxides and oxynitrides, this method's mean error, and its root-mean-square error in a change, were: density 1% low and 5% (45 cases); Young's modulus 18% low and 21% (29 cases); index 1% high and 3% (34 cases); dielectric constant κ 3% low and 37% (76 cases); Tauc gap 13% low and 23% (31 cases, and 1 with no value). Over amorphous materials of all sorts, they were 1% high and 2% for 50 bond lengths, and 1% high and 13% for 53 coordination numbers. No formation energy or thermal conductivity was compared.", "properties": {"density": {"bar": "met", "least_change_taken_as_resolved": "12%"}, "Young's modulus": {"bar": "missed, with an error in a change of 21% (23% among films), against a bar of 11% and 64% for predicting no change", "least_change_taken_as_resolved": "26%"}, "refractive index": {"bar": "missed, with an error in a change of 4.1% among films, against a bar of 3.5% and 19% for predicting no change", "least_change_taken_as_resolved": "7%"}, "dielectric constant κ": {"bar": "missed, with an error in a change of 37% (45% among films), against a bar of 15% and 90% for predicting no change", "least_change_taken_as_resolved": "45%"}, "Tauc gap": {"bar": "missed, with an error in a change of 23%, against a bar of 9% and 39% for predicting no change", "least_change_taken_as_resolved": "26%"}, "mean bond length": {"bar": "missed, with an error in a change of 2.7% among films, against a bar of 2% and 22% for predicting no change", "least_change_taken_as_resolved": "4%"}, "mean coordination number": {"bar": "missed, with an error in a change of 13% (15% among films), against a bar of 10% and 69% for predicting no change", "least_change_taken_as_resolved": "17%"}}}, "atoms_in_the_cell": {"Ba": 9, "N": 34, "O": 23, "Si": 31, "Y": 2}, "density_g_per_cm3": 3.545, "youngs_modulus_gpa": 93.136, "mean_coordination": 4.738, "mean_bond_length_angstrom": 2.129, "formation_energy_ev_per_atom": -1.939, "static_dielectric_constant": 9.494, "refractive_index": 1.84, "tauc_gap_ev": 4.43, "bulk_modulus_gpa": 73.043, "shear_modulus_gpa": 36.17, "electronic_dielectric_constant": 3.288, "hse06_gap_between_levels_at_gamma_ev": 3.388, "failures": [], "structure_from_the_learned_potential": {"cubic_cell_side_angstrom": 11.353, "positions_angstrom": {"Ba": [[4.708, 4.027, 6.945], [9.56, 0.758, 10.672], [5.84, 9.104, 1.45], [5.945, 8.244, 6.766], [2.151, 9.583, 3.354], [2.352, 0.848, 8.357], [9.203, 10.454, 3.909], [2.362, 6.651, 0.848], [7.814, 5.808, 3.953]], "N": [[7.057, 2.424, 6.94], [4.707, 1.271, 1.472], [0.412, 4.447, 0.502], [0.775, 9.145, 0.171], [9.712, 7.496, 4.66], [11.023, 4.915, 9.242], [7.942, 7.235, 8.684], [7.488, 5.467, 1.236], [3.266, 7.282, 9.761], [7.395, 7.746, 11.175], [6.814, 2.864, 9.553], [0.03, 5.098, 5.147], [10.061, 6.812, 11.195], [2.6, 5.387, 3.614], [2.131, 3.398, 5.622], [4.945, 6.73, 2.579], [6.606, 0.39, 5.567], [10.235, 6.508, 7.225], [3.824, 2.763, 3.636], [9.492, 2.328, 8.502], [7.662, 2.417, 1.378], [0.585, 7.629, 9.256], [1.084, 7.394, 5.161], [5.066, 5.7, 11.253], [0.099, 6.234, 2.666], [1.646, 5.819, 7.33], [9.638, 9.315, 10.058], [6.686, 2.909, 4.182], [9.113, 4.173, 11.038], [2.197, 0.758, 2.646], [0.914, 3.337, 3.045], [8.844, 7.804, 2.245], [3.831, 7.1, 5.418], [0.616, 2.376, 9.737]], "O": [[11.055, 1.011, 3.557], [4.467, 1.545, 10.148], [6.304, 0.331, 8.581], [9.676, 4.088, 2.393], [8.986, 1.718, 5.086], [8.2, 4.671, 8.099], [6.236, 9.43, 4.222], [6.764, 0.146, 2.697], [4.452, 1.401, 7.085], [3.322, 9.292, 0.879], [2.48, 8.401, 7.352], [0.212, 1.77, 0.986], [6.643, 0.514, 11.235], [5.083, 4.932, 4.532], [2.525, 0.209, 11.187], [2.428, 9.767, 9.519], [5.402, 4.116, 2.062], [7.51, 6.352, 6.28], [0.152, 3.37, 7.182], [5.383, 5.874, 8.602], [11.147, 9.058, 3.022], [2.597, 2.737, 0.279], [4.411, 0.024, 3.874]], "Si": [[8.41, 3.871, 1.186], [8.45, 8.165, 9.938], [1.077, 6.039, 4.058], [5.336, 3.57, 3.588], [8.512, 6.996, 0.861], [4.144, 6.202, 4.004], [2.219, 9.913, 11.218], [4.53, 6.332, 9.853], [5.673, 5.603, 1.469], [5.978, 10.994, 4.155], [10.883, 3.222, 8.749], [6.496, 1.273, 1.424], [7.981, 2.996, 8.29], [3.749, 1.221, 2.93], [10.299, 7.689, 3.067], [0.976, 2.849, 11.293], [2.178, 8.236, 8.971], [11.256, 4.538, 2.147], [10.457, 5.14, 10.834], [2.381, 7.156, 6.28], [10.969, 8.376, 10.579], [7.417, 1.977, 5.307], [6.005, 1.036, 7.095], [8.523, 6.219, 7.507], [3.58, 1.422, 0.181], [0.191, 6.245, 8.337], [1.121, 4.463, 6.399], [10.782, 6.779, 5.653], [6.11, 1.388, 9.888], [0.794, 1.607, 2.523], [2.418, 3.668, 3.979]], "Y": [[7.179, 5.287, 10.111], [10.813, 2.706, 4.941]]}}, "structure_relaxed_by_dft": {"cubic_cell_side_angstrom": 11.359, "positions_angstrom": {"Ba": [[4.693, 4.047, 6.965], [9.509, 0.871, 10.711], [5.863, 9.105, 1.477], [5.923, 8.26, 6.767], [2.121, 9.57, 3.3], [2.37, 0.811, 8.39], [9.212, 10.458, 3.967], [2.358, 6.655, 0.864], [7.816, 5.786, 3.959]], "N": [[7.041, 2.451, 6.923], [4.719, 1.268, 1.476], [0.426, 4.444, 0.499], [0.803, 9.107, 0.191], [9.715, 7.495, 4.659], [11.025, 4.914, 9.246], [7.953, 7.268, 8.679], [7.502, 5.46, 1.224], [3.241, 7.254, 9.785], [7.408, 7.755, 11.174], [6.811, 2.897, 9.54], [0.033, 5.108, 5.14], [10.078, 6.802, 11.225], [2.605, 5.401, 3.614], [2.16, 3.427, 5.634], [4.976, 6.729, 2.599], [6.594, 0.402, 5.565], [10.231, 6.514, 7.223], [3.825, 2.751, 3.634], [9.479, 2.345, 8.497], [7.695, 2.403, 1.379], [0.57, 7.637, 9.255], [1.086, 7.407, 5.165], [5.072, 5.701, 11.267], [0.097, 6.24, 2.662], [1.631, 5.827, 7.329], [9.651, 9.325, 10.084], [6.699, 2.896, 4.142], [9.146, 4.142, 11.052], [2.201, 0.744, 2.635], [0.936, 3.337, 3.039], [8.826, 7.786, 2.251], [3.842, 7.078, 5.446], [0.601, 2.376, 9.739]], "O": [[11.067, 1.016, 3.566], [4.471, 1.544, 10.148], [6.326, 0.354, 8.582], [9.702, 4.079, 2.411], [8.98, 1.72, 5.098], [8.2, 4.695, 8.089], [6.269, 9.429, 4.241], [6.779, 0.138, 2.699], [4.441, 1.399, 7.101], [3.354, 9.295, 0.888], [2.48, 8.399, 7.367], [0.217, 1.772, 0.988], [6.646, 0.535, 11.227], [5.08, 4.914, 4.541], [2.54, 0.199, 11.188], [2.449, 9.75, 9.542], [5.401, 4.12, 2.063], [7.495, 6.381, 6.271], [0.129, 3.377, 7.164], [5.39, 5.897, 8.614], [11.124, 9.068, 3.017], [2.605, 2.736, 0.265], [4.417, 11.356, 3.864]], "Si": [[8.431, 3.865, 1.194], [8.442, 8.202, 9.932], [1.077, 6.057, 4.056], [5.332, 3.56, 3.587], [8.519, 6.993, 0.853], [4.155, 6.198, 4.018], [2.236, 9.906, 11.234], [4.532, 6.336, 9.873], [5.685, 5.604, 1.472], [5.99, 10.995, 4.156], [10.882, 3.225, 8.737], [6.504, 1.275, 1.425], [7.974, 3.014, 8.268], [3.75, 1.206, 2.933], [10.286, 7.686, 3.061], [0.981, 2.849, 11.29], [2.169, 8.223, 8.986], [11.285, 4.541, 2.146], [10.475, 5.132, 10.844], [2.377, 7.154, 6.289], [10.973, 8.367, 10.6], [7.405, 1.985, 5.298], [6.004, 1.052, 7.092], [8.516, 6.247, 7.501], [3.59, 1.418, 0.186], [0.177, 6.246, 8.338], [1.117, 4.465, 6.396], [10.78, 6.778, 5.654], [6.113, 1.414, 9.883], [0.805, 1.606, 2.523], [2.433, 3.672, 3.988]], "Y": [[7.19, 5.279, 10.105], [10.776, 2.737, 4.894]]}}, "run_times": ["melt and quench on the learned potential PET-MAD-S 1.6, 6 runs (99 to 101 atoms): 3,997 to 6,481 s each on 4 vCPUs (AMD EPYC, Intel Xeon).", "r²SCAN+rVV10 relaxation in VASP, 6 runs (99 to 101 atoms): 235 to 421 s each on 16 vCPUs (AMD EPYC, Intel Xeon).", "r²SCAN response to a field in VASP, 4 runs (99 to 101 atoms): 773 to 2,256 s each on 16 vCPUs (AMD EPYC, Intel Xeon).", "r²SCAN+rVV10 force constants in VASP, 4 runs (99 to 101 atoms): 433 to 905 s each on 16 vCPUs (AMD EPYC, Intel Xeon).", "r²SCAN+rVV10 elastic constants in VASP, 6 runs (99 to 101 atoms): 647 to 1,151 s each on 16 vCPUs (AMD EPYC, Intel Xeon).", "HSE06 levels in VASP, 4 runs (99 to 101 atoms): 155 to 219 s each on 16 vCPUs (AMD EPYC, Intel Xeon).", "r²SCAN optical spectrum in VASP, 4 runs (99 to 101 atoms): 502 to 793 s each on 16 vCPUs (AMD EPYC, Intel Xeon)."]}